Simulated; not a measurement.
{"formula": "CsTlPbBi2", "space_group": "I-4m2", "property": "Bader charges", "method": {"name": "r²SCAN+rVV10, with Bader's analysis of the density", "program": "our DFT code", "known_error": "In our tests on over 100 crystals, our DFT code's and VASP's mean charges of an element differed by 0.01 e in the median, and by about 0.3 e at most, in perchlorates, where our DFT code's match a calculation with all the electrons."}, "notes": ["A Bader charge is not an oxidation state: in a salt it's usually smaller, and in an alloy it also counts how the atoms share the space.", "Our own script averages the atoms' charges, and gives any maximum of the density on a bond between two like atoms of a non-metal or metalloid to those atoms.", "Electrons between the atoms, as in an electride, count as an atom's unless the density has a maximum there.", "The values leave out spin–orbit coupling."], "structure": {"cell": {"a": 5.402, "c": 13.393}, "sites": [["Cs", "2a", 0, 0, 0], ["Tl", "2c", 0, 0.5, 0.25], ["Pb", "2d", 0, 0.5, 0.75], ["Bi", "4e", 0, 0, 0.3839]], "relaxed_in": "r²SCAN+rVV10", "starting_structure": "a calculated one from the Alexandria database"}, "values": {"mean_charges_e": {"Cs": 0.71, "Tl": -0.01, "Pb": 0.15, "Bi": -0.42}, "mean_basin_volumes_Å3": {"Cs": 40.2, "Tl": 34.6, "Pb": 35.9, "Bi": 42.4}}, "ground_state": {"method": "r²SCAN+rVV10", "program": "our DFT code", "energy_above_hull_meV_per_atom": 0, "magnetic_order": "none"}, "run_times": {"this_property": ["Our DFT code, r²SCAN+rVV10 single point with Bader charges (5 atoms, 512 k-points): 27 s on 4 vCPUs (Intel Xeon)."]}}